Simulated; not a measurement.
{"formula": "Na2CaI2Br2", "space_group": "C2/m", "property": "relaxed structure and formation energy", "method": {"name": "r²SCAN+rVV10", "program": "our DFT code"}, "notes": ["A learned potential took the relaxation's first steps, and DFT finished it. No distortion of lower symmetry was looked for, except any that an order of spins or orbitals brings, so the crystal may be unstable against one.", "The values with spin–orbit coupling rest on a further run, with no atom moved. All the others leave it out. In our tests on six compounds, our DFT code and VASP differed by 0.01 eV per atom on average in the coupling's effect on the formation energy.", "The hull is built from a list of measured and predicted phases of these elements, in the same method. Most of those were relaxed by a learned potential and then loosely by DFT, which in a few left the potential's cell as it was.", "The formation energy is relative to bcc Na, fcc Ca, solid I₂ and solid Br₂.", "Our list of phases has no other structure of this formula, so none was compared.", "The gap of a halide in r²SCAN+rVV10 is typically 25 to 35% too narrow, by our tests.", "With spin–orbit coupling a gap in r²SCAN+rVV10 is usually too narrow, so it needn't be nearer the real one than the gap without."], "structure": {"cell": {"a": 15.323, "b": 4.287, "c": 7.672, "beta": 114.38}, "sites": [["Na", "4i", 0.2747, 0, 0.2789], ["Ca", "2a", 0, 0, 0], ["I", "4i", 0.1129, 0, 0.4318], ["Br", "4i", 0.3681, 0, 0.0098]], "relaxed_in": "r²SCAN+rVV10", "before_relaxation": {"source": "a calculated one from the Alexandria database", "space_group": "C2/m", "cell": {"a": 15.466, "b": 4.394, "c": 7.902, "beta": 113.8}, "sites": [["Na", "4i", 0.2817, 0, 0.2895], ["Ca", "2a", 0, 0, 0], ["I", "4i", 0.1131, 0, 0.4222], ["Br", "4i", 0.3702, 0, 0.0118]]}}, "values": {"formation_energy_eV_per_atom": -1.769, "energy_above_hull_meV_per_atom": 57, "cohesive_energy_eV_per_atom": 3.25, "band_gap_eV": 3.79, "gap_is_direct": false, "least_direct_gap_eV": 3.87, "density_g_per_cm3": 3.61, "volume_Å3_per_atom": 32.79, "magnetic_order": "none", "formation_energy_with_spin_orbit_eV_per_atom": -1.759, "band_gap_with_spin_orbit_eV": 3.59, "least_direct_gap_with_spin_orbit_eV": 3.59, "dimensions_of_bonding": 3, "is_polar": false, "nearest_neighbours_Å": {"Na–Br": 2.96, "Ca–Br": 2.97, "Ca–I": 3.04}, "neighbours": {"Na": "3 Br (1 at 2.96 and 2 at 3.21 Å) and 3 I (2 at 3.05 and 1 at 3.15 Å) [NaBr₃I₃ octahedron, angles 81 to 103°]", "Ca": "4 Br at 2.97 Å and 2 I at 3.04 Å [CaBr₄I₂ octahedron, angles 87 to 93°]", "I": "1 Ca at 3.04 Å and 3 Na (2 at 3.05 and 1 at 3.15 Å)", "Br": "3 Na (1 at 2.96 and 2 at 3.21 Å) and 2 Ca at 2.97 Å"}, "shortest_distances_of_other_pairs_Å": {"Na–Ca": 3.86}, "lowest_mixture_of_other_formulas": [{"formula": "NaI", "space_group": "Fm-3m", "share_of_atoms": 0.571, "formation_energy_eV_per_atom": -1.472, "structure_is_from": "the Materials Project"}, {"formula": "CaBr2", "space_group": "R-3m", "share_of_atoms": 0.429, "formation_energy_eV_per_atom": -2.298, "structure_is_from": "Alexandria"}], "energy_above_that_mixture_meV_per_atom": 57}, "notes_on_the_results": {"notes": ["Through its 3 I and 3 Br, Na shares a face with 1 Ca, edges with 6 Na, and corners with 6 Ca. Through its 2 I and 4 Br, Ca shares faces with 2 Na, edges with 2 Ca, and corners with 12 Na.", "The CaBr₂ in the mixture lies 7 meV per atom below a measured form, which is in space group Pnnm (COD 4031227).", "No moments survive from a start with parallel spins.", "The band gap is indirect, from the zone-boundary point k = (1, 0, −0.5) to Γ. The least direct gap lies at the zone-boundary point k = (1, 0, 0). Here k is in the reciprocal axes of the conventional cell."], "on_the_method": {"known_error": "On compounds with a large volume per atom in our tests, it missed measured formation enthalpies by 0.06 eV per atom and volumes by 1.7% on average. Its competing phases and elements may have used any of our builds. Put on one zero, their energies agreed within 0.13 meV per atom in nine of ten, but about one magnetic run in fifty ended in another state."}}, "run_times": {"relaxation_and_ground_state": ["The learned potential PET-MAD, first guess at the structure, which DFT may not use (7 atoms): 16 s on 4 vCPUs (AMD EPYC).", "Our DFT code, r²SCAN+rVV10 single point, 3 runs (7 atoms): from 8 s (24 k-points) to 19 s (200 k-points) on 4 vCPUs (Intel Xeon), summing to 45 s.", "Our DFT code, r²SCAN+rVV10 relaxation (7 atoms, 48 k-points, 6 steps): 17 s on 4 vCPUs (Intel Xeon).", "Our DFT code, r²SCAN+rVV10 single point with band energies (7 atoms, 48 k-points, bands at 92 k-points): 5 s on 16 vCPUs (AMD EPYC).", "Our DFT code, r²SCAN+rVV10 single point with band energies, 2 runs (7 atoms, 48 k-points): 12 s (bands at 26 k-points) and 12 s (bands at 11 k-points) on 4 vCPUs (Intel Xeon).", "Our DFT code, r²SCAN+rVV10+SOC single point with band energies, 2 runs (7 atoms, 24 k-points): 8 s (with a search for the band edges over many further k-points) and 10 s (bands at 11 k-points) on 16 vCPUs (Intel Xeon).", "Together these used 13 vCPU-minutes."]}}